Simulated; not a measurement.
{"formula": "Sc3Hf2Zr", "space_group": "P2_1/m", "property": "relaxed structure and formation energy", "method": {"name": "r²SCAN", "program": "dft", "known_error": "On alloys and other crystals with few anions or none in our tests, it missed measured formation enthalpies by 0.05 eV per atom and volumes by 1.5% on average. Its competing phases and elements may have used any of our builds. Put on one zero, their energies agreed within 0.13 meV per atom in nine of ten, but about one magnetic run in fifty ended in another state."}, "notes": ["A learned potential took the relaxation's first steps, and DFT finished it. No distortion of lower symmetry was looked for, except any that an order of spins or orbitals brings, so the crystal may be unstable against one.", "The values with spin–orbit coupling rest on a further run, with no atom moved. All the others leave it out.", "The hull is built from a list of measured and predicted phases of these elements, in the same method. Most of those were relaxed by a learned potential and then loosely by DFT, which in a few left the potential's cell as it was.", "In our tests the cohesive energies of 22 transition metals missed by 0.4 eV per atom on average, and a compound carries its elements' errors in proportion.", "The states at the Fermi level are averaged over about 0.1 eV.", "A label such as Sc1 counts that element's sites, in the structure's order.", "The formation energy is relative to hcp Sc (ferromagnetic in r²SCAN, unlike the real metal; the moments lower that metal by about 40 meV per Sc atom), hcp Hf and ω-Zr (lower in r²SCAN than its usual form).", "Our list of phases has no other structure of this formula, so none was compared."], "values": {"formation_energy_eV_per_atom": 0.017, "energy_above_hull_meV_per_atom": 26, "cohesive_energy_eV_per_atom": 5.07, "band_gap_eV": 0.0, "states_at_fermi_level_per_eV_per_atom": 1.34, "unenhanced_sommerfeld_coefficient_mJ_per_K2_per_mol_of_atoms": 3.17, "density_g_per_cm3": 6.87, "volume_Å3_per_atom": 23.48, "magnetic_order": "none", "formation_energy_with_spin_orbit_eV_per_atom": 0.014, "band_gap_with_spin_orbit_eV": 0.0, "states_at_fermi_level_with_spin_orbit_per_eV_per_atom": 1.32, "dimensions_of_bonding": 3, "is_polar": false, "nearest_neighbours_Å": {"Hf–Hf": 3.13, "Hf–Zr": 3.14, "Sc–Hf": 3.14, "Sc–Zr": 3.15}, "neighbours": {"Sc1": "3 Zr (2 at 3.15 and 1 at 3.38 Å), 6 Sc at 3.18 to 3.24 Å and 3 Hf (2 at 3.24 and 1 at 3.35 Å) [anticuboctahedron]", "Sc2": "5 Hf (2 at 3.15, 1 at 3.24 and 2 at 3.35 Å), 6 Sc (4 at 3.18, 1 at 3.22 and 1 at 3.25 Å) and 1 Zr at 3.24 Å [anticuboctahedron]", "Sc3": "4 Hf (2 at 3.14, 1 at 3.22 and 1 at 3.36 Å), 6 Sc (4 at 3.18, 1 at 3.24 and 1 at 3.25 Å) and 2 Zr at 3.21 and 3.37 Å [anticuboctahedron]", "Hf1": "3 Hf (2 at 3.13 and 1 at 3.26 Å), 6 Sc at 3.14 to 3.35 Å and 3 Zr (2 at 3.14 and 1 at 3.23 Å) [anticuboctahedron]", "Hf2": "3 Hf (2 at 3.13 and 1 at 3.26 Å), 3 Zr (2 at 3.14 and 1 at 3.23 Å) and 6 Sc at 3.15 to 3.36 Å [anticuboctahedron]", "Zr": "6 Hf (4 at 3.14 and 2 at 3.23 Å) and 6 Sc at 3.15 to 3.38 Å [anticuboctahedron]"}, "lowest_mixture_of_other_formulas": [{"formula": "Sc", "share_of_atoms": 0.45}, {"formula": "ScHf5", "space_group": "P-62m", "share_of_atoms": 0.3, "formation_energy_eV_per_atom": -0.006, "structure_is_from": "the Materials Project"}, {"formula": "HfZr2", "space_group": "P6/mmm", "share_of_atoms": 0.25, "formation_energy_eV_per_atom": -0.03, "structure_is_from": "OQMD"}], "energy_above_that_mixture_meV_per_atom": 26}, "structure": {"cell": {"a": 6.587, "b": 5.054, "c": 8.656, "beta": 102.1}, "sites": [["Sc", "2e", 0.0214, 0.25, 0.115], ["Sc", "2e", 0.3554, 0.25, 0.4458], ["Sc", "2e", 0.6876, 0.25, 0.7818], ["Hf", "2e", 0.5283, 0.25, 0.1087], ["Hf", "2e", 0.8638, 0.25, 0.4448], ["Zr", "2e", 0.198, 0.25, 0.7758]], "relaxed_in": "r²SCAN", "before_relaxation": {"source": "a calculated one from the Alexandria database", "space_group": "P2_1/m", "cell": {"a": 6.548, "b": 5.069, "c": 8.617, "beta": 101.79}, "sites": [["Sc", "2e", 0.0224, 0.25, 0.1146], ["Sc", "2e", 0.3563, 0.25, 0.4459], ["Sc", "2e", 0.6885, 0.25, 0.781], ["Hf", "2e", 0.5297, 0.25, 0.1083], ["Hf", "2e", 0.8654, 0.25, 0.4442], ["Zr", "2e", 0.1994, 0.25, 0.7754]]}}, "notes_on_the_results": {"notes": ["No lower state came from starting with parallel or opposed spins."]}, "run_times": {"relaxation_and_ground_state": ["The learned potential PET-MAD, first guess at the structure, which DFT may not use (12 atoms): 10 s on 4 vCPUs (Intel Xeon).", "r²SCAN single point, 3 runs (12 atoms): from 18 s (120 k-points, light settings) to 23 s (36 k-points, spin-polarised) on 4 vCPUs (AMD EPYC), summing to 59 s.", "r²SCAN single point, 18 runs: from 13 s to 78 s (both of those: 12 atoms, 120 k-points, spin-polarised, light settings) on 16 vCPUs (AMD EPYC), summing to 7.5 min.", "r²SCAN relaxation (12 atoms, 144 k-points, 5 steps): 20 s on 16 vCPUs (AMD EPYC).", "r²SCAN single point with band energies (12 atoms, 150 k-points, bands at 234 k-points): 21 s on 16 vCPUs (AMD EPYC).", "r²SCAN single point with density of states (12 atoms, 80 k-points, 640-point k-mesh for the density of states): 14 s on 16 vCPUs (AMD EPYC).", "r²SCAN+SOC single point with density of states (12 atoms, 80 k-points, 640-point k-mesh for the density of states): 82 s on 16 vCPUs (AMD EPYC).", "Together these used 2.7 vCPU-hours."]}}